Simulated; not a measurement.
{"material": "a (111) superlattice of perovskite SrTiO₃ and CaHfO₃, with 1 and 1 planes of cations in turn, stress-free", "wanted": "its permittivity, soft modes and gap, as a capacitor's dielectric", "series": ["a (111) superlattice of perovskite SrTiO₃ and another oxide, with 1 and 1 planes of cations in turn, stress-free: that oxide changes", "a (hkl) superlattice of perovskite SrTiO₃ and CaHfO₃, with 1 and 1 planes of cations in turn, stress-free: the layers' plane changes", "a (111) superlattice of perovskite SrTiO₃ and CaHfO₃, stress-free: the number of planes of each changes"], "method": "Plane-wave PAW DFT in VASP 6.6.1 (a patched build, r10), at 0 K and without spin, in a neutral periodic cell, Sr₄Ca₄Ti₄Hf₄O₂₄. It has a cutoff of 600 eV, mostly the GW potentials, a correction for Pulay stress, and 8 k-points, moved a quarter of a step off Γ. The learned potential PET-MAD searched for distortions from 34 shaken starts, and PBEsol relaxed its lowest minimum. Each functional relaxed the atoms and the lattice itself, and went on downhill wherever a vibration at Γ was unstable, alone or with a strain, whose stiffness was taken from the learned potential. So only distortions with this cell's period were tried. Force constants are by central differences: along all 117 directions in PBEsol, and along the soft and polar ones (17 in r²SCAN+rVV10 and 17 in the LDA) in the others, with PBEsol's between the rest. Optical permittivities and Born charges are by perturbation theory, which VASP doesn't have for meta-GGAs. So each permittivity that is labelled r²SCAN+rVV10 has that functional's structure and forces, but PBEsol's optical part and Born charges on that structure. For fields of 1 MV/cm, the atoms are relaxed at fixed strain under the field's forces on their zero-field Born charges, with the symmetry that the field leaves. Gaps are on a finer mesh through Γ. A hybrid's is for the r²SCAN+rVV10 structure, as PBEsol's gap there plus the hybrid's change from it on a coarse mesh. The dielectric-dependent hybrid is PBE0 with its share of exact exchange set to 1 over PBEsol's mean optical permittivity there.", "definitions": "Permittivities are relative and at fixed strain, for one domain with classical ions at 0 K, and have no part from moving walls, hopping defects or carriers. a, b and c are the conventional axes of the ideal perovskite structure, as this cell deforms them. Where it shears them, values along a, b and c are along the three perpendicular directions that lie nearest to them. A mean is a third of the trace. A numerical range is for every force constant being 0.1 eV/Å² stiffer or softer, and a permittivity is given as over a value where a direction that carries a dipole is too flat to resolve. The permittivity between two fields is the change in electric displacement over the change in field, each applied to the relaxed cell. An axis's soft mode is the lowest transverse vibration that gives at least a tenth of the ions' permittivity along it, or else the one that gives most. Where several give about a tenth, a slight change in the forces can change which that is. A negative frequency is an imaginary one. A polar distortion is one that allows a polarisation which the ions on their ideal sites wouldn't, and may be only a dopant's off-centring. Shifts are from the nearest ideal sites, less the anions' mean shift. Their polarisation has no part from the electrons, and includes that of the atoms that move around a dopant or vacancy, which isn't ferroelectricity. Space groups hold within 0.012 Å, and coordinations are Hoppe's effective ones. A cell's framework is the bonds of the cations on Ti's sites, up to 1.3 times each one's mean length. The cell counts as its phase while it keeps most of the ideal framework's bonds, gains few others, and keeps roughly its shape, so it may be tilted, distorted, or rebuilt around a dopant.", "known_errors": ["Against measurements, where the first method is judged by marks that were set beforehand. In these checks alone, a cell with any polar distortion counts as having a 1/ε of 0, since none of the measured crystals is ferroelectric.", "1/ε of titanates and KTaO₃ at room temperature, in r²SCAN+rVV10, PBEsol and the LDA: 5 values are off by a mean 46%, 61% and 32%, or with signs −43%, −61% and −12% (mark 20%). That misses. Scored again afterwards, with each polar cell's own permittivity: 5 values are off by a mean 36%, 42% and 32%, or with signs −33%, −41% and −12%.", "1/ε of rutile, titanates and BaZrO₃ under 50 K, in r²SCAN+rVV10, PBEsol and the LDA: 6 values are off by a mean 32%, 49% and 31%, or with signs −27%, −49% and −2.7% (mark 20%). That misses.", "1/ε between undoped oxides or their axes, in r²SCAN+rVV10, PBEsol and the LDA: 20 changes are off by 23%, 24% and 26% of their mean size (mark 50%); the sign is right in 20, 20 and 20 of 20 (mark 80%). That passes. Scored again afterwards, with each polar cell's own permittivity: 20 changes are off by 24%, 26% and 26% of their mean size; the sign is right in 20, 19 and 20 of 20.", "Whether a crystal, alloy or strained film is ferroelectric when cold, in r²SCAN+rVV10, PBEsol and the LDA: it's right in 17, 15 and 17 of 19 (mark 80%). That passes.", "SrTiO₃'s permittivity between ±1 MV/cm at room temperature, from a fit that is probably extrapolated, and which of two directions in rutile a field lowers more, in r²SCAN+rVV10, PBEsol and the LDA: 1 value is off by 39%, 54% and 17%, or with signs 39%, 54% and 17% (mark 30%); the sign is right in 1, 1 and 1 of 1 (mark 100%). That misses.", "Undoped oxides' soft modes at room temperature, in r²SCAN+rVV10, PBEsol and the LDA: 11 values are off by a mean 17%, 27% and 15%, or with signs −14%, −27% and −9% (mark 15%). That misses.", "Undoped oxides' lattice constants at room temperature, in r²SCAN+rVV10, PBEsol and the LDA: 12 values are off by a mean 0.2%, 0.3% and 1.2%, or with signs −0.2%, −0.3% and −1.2% (mark 0.5%). That passes.", "Undoped oxides' optical permittivity, which for the first method is PBEsol's on its structure, in r²SCAN+rVV10, PBEsol and the LDA: 7 values are off by a mean 15%, 16% and 15%, or with signs 15%, 16% and 15% (mark 10%). That misses.", "Undoped oxides' gaps, mostly optical ones, in HSE06, the dielectric-dependent hybrid, r²SCAN+rVV10, PBEsol and the LDA: 18 values are off by a mean 8%, 6%, 29%, 42% and 40%, or with signs −2.6%, 3.0%, −29%, −42% and −40% (mark 10%); 11 changes are off by 38%, 20%, 38%, 48% and 43% of their mean size (mark 50%); the sign is right in 10, 11, 10, 9 and 10 of 11 (mark 80%). That passes.", "No superlattice has a check against measurements.", "Undoped SrTiO₃ is slightly ferroelectric here in r²SCAN+rVV10 and PBEsol, but not in the LDA, so a change that undoes this can raise its permittivity. The real crystal isn't polar even when cold, because of its ions' quantum motion, which is left out here.", "A ferroelectric cell's permittivity is that of one frozen domain. So a dopant or strain that makes it more polar can lower it here, and yet raise it at room temperature, by bringing the Curie point nearer. No such permittivity has a check against measurements.", "A finer k-mesh moved a soft mode's force constant by up to 0.1 eV/Å² in rutile, anatase and SrTiO₃, which is about 3% of a permittivity of 100, and 30% of one of 1,000. Equivalent axes can differ by as much. Four cases were repeated whole on finer meshes, which moved their gaps by under 1%.", "In the first 63 repeats in Quantum ESPRESSO, with other potentials, PBEsol's 1/ε differed by a median 3%. Soft crystals differed more: KTaO₃'s permittivity was about 330 here and 2,500 there, and BaO's 109 and 75.", "The learned potential slightly favours polar forms. Of the first 135 cells that were searched again from another seed, two ended lower, by 1 and 4 meV per formula unit. "], "doubts": ["Some of these results are doubtful; see the notes after them."], "static_permittivity_normal_to_the_layers": {"r²SCAN+rVV10": 46.1, "PBEsol": 51.8, "LDA": 44.4}, "static_permittivity_along_a_b_c": {"r²SCAN+rVV10": [45.6, 49.9, 45.6], "PBEsol": [50.6, 57.1, 50.6], "LDA": [43.5, 48.6, 43.5]}, "mean_static_permittivity": {"r²SCAN+rVV10": 47.0, "PBEsol": 52.8, "LDA": 45.2}, "principal_static_permittivities": {"r²SCAN+rVV10": [43.3, 47.9, 49.9], "PBEsol": [48.0, 53.1, 57.1], "LDA": [41.5, 45.4, 48.6]}, "optical_permittivity_along_a_b_c": {"PBEsol on the r²SCAN+rVV10 structure": [5.24, 5.22, 5.24], "PBEsol": [5.24, 5.22, 5.24], "LDA": [5.26, 5.24, 5.26]}, "normal to the layers": {"static_permittivity's_numerical_range": {"r²SCAN+rVV10": [44.9, 47.4], "PBEsol": [50.3, 53.6], "LDA": [43.3, 45.7]}, "permittivity_between_fields_of_±1_MV_per_cm": {"r²SCAN+rVV10": 45.9, "PBEsol": 51.8, "LDA": 44.2}, "polarisation_gained_in_each_field_uC_per_cm2": {"r²SCAN+rVV10": [3.91, 4.05], "PBEsol": [4.37, 4.62], "LDA": [3.74, 3.9]}, "energy_stored_in_each_field_J_per_cm3": {"r²SCAN+rVV10": [1.95, 2.02], "PBEsol": [2.16, 2.33], "LDA": [1.85, 1.94]}}, "soft_mode_along_a_b_c_per_cm": {"r²SCAN+rVV10": [191, 147, 191], "PBEsol": [181, 138, 181], "LDA": [191, 147, 191]}, "its_share_of_the_ions'_permittivity": {"r²SCAN+rVV10": [0.31, 0.23, 0.31], "PBEsol": [0.27, 0.3, 0.27], "LDA": [0.21, 0.25, 0.21]}, "the_cell's_lowest_and_highest_optical_vibration_per_cm": {"PBEsol": [78, 802]}, "gap_eV": {"r²SCAN+rVV10": 3.43, "PBEsol": 2.98, "LDA": 2.98, "HSE06": 4.61, "dielectric-dependent hybrid": 4.79}, "dielectric-dependent_hybrid's_share_of_exact_exchange": 0.191, "space_group": {"r²SCAN+rVV10": "Pc, with a polar distortion", "PBEsol": "Pc, with a polar distortion", "LDA": "Pc, with a polar distortion"}, "a_b_c_A": {"r²SCAN+rVV10": [3.948, 3.936, 3.948], "PBEsol": [3.944, 3.93, 3.944], "LDA": [3.909, 3.893, 3.909]}, "angles_deg": {"r²SCAN+rVV10": [90.1, 90.6, 90.1], "PBEsol": [90.1, 90.7, 90.1], "LDA": [90.2, 90.8, 90.2]}, "volume_per_formula_unit_A3": {"r²SCAN+rVV10": 61.34, "PBEsol": 61.13, "LDA": 59.48}, "mean_polar_shift_of_Ti_along_a_b_c_A": {"r²SCAN+rVV10": [0.007, 0.002, 0.007], "PBEsol": [0.008, 0.003, 0.008], "LDA": [0.007, 0.001, 0.007]}, "polarisation_of_the_ions'_shifts_by_formal_charges_uC_per_cm2": {"r²SCAN+rVV10": 2.5, "PBEsol": 2.8, "LDA": 2.8}, "mean_angle_at_the_anions_that_join_octahedra_deg": {"r²SCAN+rVV10": 156.0, "PBEsol": 155.3, "LDA": 154.5}, "what_explains_them_in_r²SCAN+rVV10": {"by_element": {"Sr": {"mean_bond_A": 2.652, "shortest_bond_A": 2.474, "coordination": 8.8, "largest_shift_A": 0.13, "mean_PBEsol_born_charge_along_a_b_c_e": [2.51, 2.45, 2.51]}, "Ca": {"mean_bond_A": 2.506, "shortest_bond_A": 2.377, "coordination": 7.3, "largest_shift_A": 0.26, "mean_PBEsol_born_charge_along_a_b_c_e": [2.48, 2.44, 2.48]}, "Hf": {"mean_bond_A": 2.069, "shortest_bond_A": 2.062, "coordination": 6.0, "largest_shift_A": 0.03, "mean_PBEsol_born_charge_along_a_b_c_e": [6.25, 6.27, 6.25]}, "Ti": {"mean_bond_A": 1.964, "shortest_bond_A": 1.948, "coordination": 6.0, "largest_shift_A": 0.01, "mean_PBEsol_born_charge_along_a_b_c_e": [6.3, 6.33, 6.3]}, "O": {"largest_shift_A": 0.5, "mean_PBEsol_born_charge_along_a_b_c_e": [-2.92, -2.91, -2.92]}}, "framework's_bonds": {"ideal": 48, "lost": 0, "new": 0}, "valence_edge": {"over_the_mean_potential_at_the_oxygen_cores_eV": 121.69, "elements'_shares": {"O": 0.94}}, "conduction_edge": {"over_the_mean_potential_at_the_oxygen_cores_eV": 125.11, "elements'_shares": {"Ti": 0.77, "Hf": 0.15, "O": 0.06}}}, "changes": {"from": "perovskite SrTiO₃, stress-free", "1000 over the mean static permittivity": {"r²SCAN+rVV10": 19.8, "PBEsol": 15.8, "LDA": 20.6, "methods_agree_on_the_sign": "yes"}, "the gap, in eV": {"r²SCAN+rVV10": 1.05, "PBEsol": 0.86, "LDA": 1.0, "HSE06": 1.12, "dielectric-dependent hybrid": 1.37, "methods_agree_on_the_sign": "yes"}}, "r²SCAN+rVV10_structure": {"cell_A": [[7.895, -0.008, -0.043], [-0.008, 7.872, -0.008], [-0.043, -0.008, 7.895]], "fractional_positions": {"Sr": "0.9867 0.0004 0.0090; 0.0090 0.5004 0.4867; 0.4867 0.0004 0.5090; 0.5090 0.5004 0.9867", "Ca": "0.9832 0.9999 0.5275; 0.0275 0.4999 0.9832; 0.4832 0.9999 0.0275; 0.5275 0.4999 0.4832", "Hf": "0.2482 0.2511 0.2526; 0.2526 0.7511 0.7482; 0.7482 0.2511 0.7526; 0.7526 0.7511 0.2482", "Ti": "0.2511 0.2501 0.7495; 0.2495 0.7501 0.2511; 0.7511 0.2501 0.2495; 0.7495 0.7501 0.7511", "O": "0.2764 0.2842 0.9938; 0.9920 0.2935 0.2069; 0.2303 0.9929 0.2085; 0.2074 0.2063 0.5067; 0.0058 0.2147 0.7778; 0.3006 0.0069 0.7862; 0.2778 0.7147 0.0058; 0.0067 0.7063 0.2074; 0.2862 0.5069 0.3006; 0.2069 0.7935 0.4920; 0.9938 0.7842 0.7764; 0.2085 0.4929 0.7303; 0.7074 0.2063 0.0067; 0.5058 0.2147 0.2778; 0.8006 0.0069 0.2862; 0.7764 0.2842 0.4938; 0.4920 0.2935 0.7069; 0.7303 0.9929 0.7085; 0.7069 0.7935 0.9920; 0.4938 0.7842 0.2764; 0.7085 0.4929 0.2303; 0.7778 0.7147 0.5058; 0.5067 0.7063 0.7074; 0.7862 0.5069 0.8006"}}, "notes_on_the_results": {"doubts": ["In r²SCAN+rVV10, PBEsol and the LDA the cell is polar, so its permittivity may be a frozen ferroelectric's, and far from that at room temperature."]}, "run_times": ["a search with the learned potential PET-MAD, 3 runs (20 to 40 atoms): 56 to 157 s each on 16 vCPUs (AMD EPYC, Intel Xeon).", "PBEsol relaxation in VASP, 2 runs (40 atoms): 274 to 498 s each on 32 vCPUs (AMD EPYC).", "PBEsol forces on displaced atoms in VASP, 4 runs (40 atoms): 1,537 to 2,446 s each on 32 vCPUs (AMD EPYC, Intel Xeon).", "r²SCAN+rVV10 relaxation in VASP (40 atoms): 1,089 s on 32 vCPUs (Intel Xeon).", "PBEsol permittivity and Born charges by perturbation theory in VASP, 2 runs (40 atoms): 1,464 to 1,561 s each on 32 vCPUs (AMD EPYC).", "r²SCAN+rVV10 forces on displaced atoms in VASP, 4 runs (40 atoms): 728 to 1,507 s each on 32 vCPUs (AMD EPYC).", "r²SCAN+rVV10 relaxation under constant forces in VASP, 2 runs (40 atoms): 1,313 to 1,384 s each on 32 vCPUs (AMD EPYC).", "r²SCAN+rVV10 levels on a fine mesh in VASP (40 atoms): 1,019 s on 32 vCPUs (AMD EPYC).", "PBEsol relaxation under constant forces in VASP, 2 runs (40 atoms): 543 to 548 s each on 32 vCPUs (AMD EPYC).", "PBEsol levels on a fine mesh in VASP, 2 runs (40 atoms): 491 to 720 s each on 32 vCPUs (AMD EPYC, Intel Xeon).", "LDA relaxation in VASP (40 atoms): 1,206 s on 32 vCPUs (AMD EPYC).", "LDA forces on displaced atoms in VASP, 2 runs (40 atoms): 327 to 1,421 s each on 32 vCPUs (AMD EPYC).", "LDA permittivity and Born charges by perturbation theory in VASP (40 atoms): 1,620 s on 32 vCPUs (AMD EPYC).", "LDA relaxation under constant forces in VASP, 2 runs (40 atoms): 345 to 382 s each on 32 vCPUs (AMD EPYC).", "LDA levels on a fine mesh in VASP (40 atoms): 460 s on 32 vCPUs (AMD EPYC).", "HSE06 single point in VASP, 3 runs (20 to 40 atoms): 371 to 2,128 s each on 32 vCPUs (AMD EPYC).", "dielectric-dependent hybrid single point in VASP (40 atoms): 1,579 s on 32 vCPUs (Intel Xeon).", "PBEsol relaxation in VASP, 4 runs (20 atoms): 111 to 316 s each on 16 vCPUs (AMD EPYC).", "PBEsol forces on displaced atoms in VASP, 4 runs (20 atoms): 459 to 1,289 s each on 16 vCPUs (AMD EPYC, Intel Xeon).", "r²SCAN+rVV10 relaxation in VASP, 3 runs (20 atoms): 293 to 1,237 s each on 16 vCPUs (AMD EPYC).", "PBEsol permittivity and Born charges by perturbation theory in VASP, 2 runs (20 atoms): 519 to 1,308 s each on 16 vCPUs (AMD EPYC).", "r²SCAN+rVV10 forces on displaced atoms in VASP, 5 runs (20 atoms): 593 to 840 s each on 16 vCPUs (AMD EPYC).", "LDA relaxation in VASP, 2 runs (20 atoms): 231 to 856 s each on 16 vCPUs (AMD EPYC).", "LDA forces on displaced atoms in VASP, 4 runs (20 atoms): 135 to 367 s each on 16 vCPUs (AMD EPYC).", "PBEsol levels on a fine mesh in VASP, 2 runs (20 atoms): 176 to 204 s each on 16 vCPUs (AMD EPYC)."]}